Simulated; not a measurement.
{"step": "SiH2Cl2* → SiHCl2* + H*", "covered_by": "(Cp)*, 3 in the cell, or 1.9 a nm²", "abbreviations": {"Cp": "cyclopentadienyl, C5H5"}, "face": "CoSi(100)", "about": "Part of a network of reactions for the thermal atomic layer deposition of CoSi on itself. The slab was cut from the crystal at rev-vdW-DF2's lattice (a = 4.419 Å), and is 7.5 Å thick, with its lowest 50% of atoms held and Co and Si outermost. In rev-vdW-DF2 it had the lowest surface energy, by only 1 to 3%, of 29 endings of 6 low-index faces that aren't polar, each in its smallest cell, at chemical potentials midway between those of the film's equilibria with its two neighbouring solids. In rev-vdW-DF2's tests of this slab with Cl, CO and an adatom, a finer k-mesh than the energies' moved an energy of adsorption by up to 0.008 eV (0.5%), a wider cell (where the site was the same) by 0.005 eV (0.3%), and more held layers by 0.01 eV (0.7%), where the percentages are of those energies' mean size. The clean slab has no moment in rev-vdW-DF2, but r²SCAN+rVV10 has a magnetic state that is 20 meV an atom lower, which isn't used.", "method": "Plane-wave PAW DFT in our DFT code. rev-vdW-DF2 made the structures and vibrations, from starts that learned potentials proposed, and r²SCAN+rVV10, optB88-vdW and RPBE are single points on those structures. optB88-vdW is close kin to rev-vdW-DF2, so their agreement shows little. RPBE has no dispersion, so it binds large fragments too weakly, to the slab and to each other. A star marks what is adsorbed. Energies are electronic, with no zero-point energy unless they say so. PET-MAD ran with D3 dispersion. The slab is Co64Si64, with its lowest 64 atoms held, in a cell of 1.56 nm² by 25 Å, with a dipole correction. Its k-mesh is 2×2 shifted for structures and 2×2 shifted for energies, which are extrapolated from a Gaussian smearing of 0.2 eV. Each energy had a search for lower electronic states. rev-vdW-DF2's also tested for a magnet, and the other methods have spin only where it found one. In a bond or a structure the slab's atoms are marked (s) and the layer's (l), and z is from the slab's highest atom under the layer alone. Atoms count as bonded within 1.22 times the sum of their covalent radii plus 0.1 Å, and hollows of different stacking aren't told apart. Wavenumbers are with the slab held still, so by the reduced mass the stretch of a bond to one of its atoms is too low, by up to about half where that atom is much the lighter. The layer is held still too, so the stretch of a heavy atom's bond to one of its light atoms can be several times too low. The layer's copies are spectators, and whatever the equation names is added to them. Every structure has that same count, which stay whole on the slab but are arranged anew, and its energy is taken against the layer alone, as its own search arranged it, which needn't be the lowest way. What is added can squeeze the spectators into the rest of a small cell, which can cost more than on a wide face at this coverage. Only a metal atom that is added, bare or in a complex, may bond to spectators, and not if one of its ligands is their like. Any other bond to one counts as another species, and so as another step. Whether such a layer would form, or last at a process's temperature, isn't tested here. Each reactant and product is at its lowest found, in a cell of its own with the whole layer. But SiH2Cl2* was sought by landing the free molecule, so a lower form may lie behind a barrier. A path may pass through such a form, and the values still count from the given one.", "the_layer_alone_in_rev-vdW-DF2": {"copies_by_their_bonds": {"C to 1 Co (×2); C to 1 Si": 3}}, "search": "The learned potential PET-MAD began 18 scans and 40 guesses with the bonds half made, tried tops in 64 further arrangements of the spectators, and refined the lowest. DFT tried 3 of its lowest paths, and a lower one may exist. Moves between sites, of the spectators too, are taken to be faster than the step.", "known_errors": ["Against 15 barriers of small molecules on Ru, Rh, Ir and NiAl, derived from measurements (three are those of functionals that match molecular beams, one of them RPBE), the mean absolute error was 0.41 eV (46% of the mean size) in rev-vdW-DF2, 0.50 (55%) in r²SCAN+rVV10, 0.35 (39%) in optB88-vdW and 0.16 (18%) in RPBE. On average rev-vdW-DF2 put the 7 from the gas 0.56 eV (77%) too low, the 5 splittings on the surface 0.29 eV (31%) too low and the 3 recombinations 0.28 eV (22%) too high. In rev-vdW-DF2, 29 differences between them of over 0.2 eV (0.87 on average) were 58% off, and 86% had the right sign. So rev-vdW-DF2 missed our pass mark (0.2 eV and 25%, with differences under 50% off and 85% right in sign). RPBE met it. Trends between faces are barely tested. No measured case had a halogen, a precursor or a large ligand, or was on Mo or a silicide.", "That check is of clean faces. Among spectators only two values were checked, water's binding among O on Ru and CO's barrier to burning among O on Rh (with 0.44 of a layer, against the measured 0.5), and the mean absolute error was 0.18 eV (20% of the mean size) in rev-vdW-DF2, 0.33 (37%) in r²SCAN+rVV10, 0.18 (21%) in optB88-vdW and 0.27 (30%) in RPBE. These are too few for a pass.", "A lower arrangement may exist. A fragment that is no step's reactant has seldom had such a start.", "Of 161 random states and tops on covered faces, a search twice as long from another seed found one lower by over 0.1 eV for 29 (18%), by 1.12 eV at most, and only a higher one for 25. It found one for 1 of the 2 that had none.", "In 14 random cases with no spin in the narrower cells, VASP's r²SCAN+rVV10 gave the saddles' heights over their two ends within 0.008 eV of this program's on average (1.0% of their mean size), and 0.04 eV at worst."], "outcome": "The top is a saddle that was converged on DFT's forces, with a negative curvature along its mode. DFT relaxations from its two sides gave the structures before and after it. Those could stop at 0.05 eV/Å, so either may be a shelf and no true minimum.", "top_above_the_reactants_eV": {"covered": {"rev-vdW-DF2": 0.26, "r²SCAN+rVV10": 0.29, "optB88-vdW": 0.29, "RPBE": 0.27, "range": "0.03 eV, 11% of their mean size (0.03 eV without RPBE)"}}, "top_above_the_free_molecule_eV": {"covered": {"rev-vdW-DF2": -1.61, "r²SCAN+rVV10": -1.78, "optB88-vdW": -1.56, "RPBE": -0.48, "range": "1.30 eV, 96% of their mean size (0.22 eV without RPBE)", "signs": "agree"}, "clean": {"rev-vdW-DF2": -1.36, "r²SCAN+rVV10": -1.54, "optB88-vdW": -1.28, "RPBE": -0.4}}, "top_above_the_products_eV": {"covered": {"rev-vdW-DF2": 0.26, "r²SCAN+rVV10": 0.37, "optB88-vdW": 0.2, "RPBE": 0.2, "range": "0.17 eV, 66% of their mean size (0.17 eV without RPBE)"}, "clean": {"rev-vdW-DF2": 0.38, "r²SCAN+rVV10": 0.49, "optB88-vdW": 0.26, "RPBE": 0.3}}, "reaction_energy_eV": {"covered": {"rev-vdW-DF2": 0.0, "r²SCAN+rVV10": -0.08, "optB88-vdW": 0.09, "RPBE": 0.08, "range": "0.17 eV, of values near zero (0.17 eV without RPBE)", "signs": "differ"}}, "rise_of_the_top_from_the_clean_face_eV": {"rev-vdW-DF2": -0.25, "r²SCAN+rVV10": -0.24, "optB88-vdW": -0.28, "RPBE": -0.08, "range": "0.20 eV, 94% of their mean size (0.04 eV without RPBE)", "signs": "agree"}, "entrance": "PET-MAD pressed the molecule through the layer onto the slab and lifted it off in several ways, and DFT relaxed only the highest point of the lowest one or two, with the height of its centre held and springs that keep its bonds from stretching far, which can raise it. A point whose layer then moved by over 0.8 Å is passed over, so the easiest way in may be lower. It lay 4.1 Å from the slab, and at -0.32 eV against the free molecule in rev-vdW-DF2. So no clear barrier over the gas was seen, but the potential may hide one further in.", "rates": {"about": "By transition-state theory, at kT/h over the highest in free energy of the top and the two sides, with no tunnelling, diffusion or count of equivalent paths. Where two fragments meet, a constant is per site, and is to be multiplied by both coverages. The adsorbate's atoms vibrate harmonically on a rigid slab, with imaginary modes and those under 50 cm⁻¹ raised to that, which understates the entropy of what is loosely bound. They leave out the layer's own vibrations and the entropy of its arrangements.", "°C": [200, 300, 400], "forward": {"rev-vdW-DF2_zero_point_change_to_the_top_eV": -0.07, "rev-vdW-DF2_prefactor_over_the_top_at_300_°C_per_s": "1.4e+13", "log10_rate_constant_per_s": {"rev-vdW-DF2": [11.0, 11.4, 11.7], "r²SCAN+rVV10": [10.7, 11.2, 11.5], "optB88-vdW": [10.7, 11.2, 11.6], "RPBE": [10.9, 11.3, 11.6], "range": [0.3, 0.2, 0.2], "range_without_RPBE": [0.3, 0.2, 0.2]}}, "backward": {"rev-vdW-DF2_zero_point_change_to_the_top_eV": -0.01, "rev-vdW-DF2_prefactor_over_the_top_at_300_°C_per_s": "6.3e+12", "log10_rate_constant_per_s": {"rev-vdW-DF2": [10.1, 10.6, 10.9], "r²SCAN+rVV10": [8.9, 9.6, 10.1], "optB88-vdW": [10.7, 11.1, 11.4], "RPBE": [10.7, 11.1, 11.4], "range": [1.8, 1.5, 1.3], "range_without_RPBE": [1.8, 1.5, 1.3]}}, "from_the_gas": {"about": "Of an ideal gas that is trapped at every collision, and then either leaves or takes this step, on 15 sites a nm². It assumes a free way to where the path begins, which may be a ready hole in the layer, so the real chance may be orders of magnitude lower.", "collisions_per_site_and_s_at_10_Pa": [8000.0, 7300.0, 6700.0], "log10_chance_per_collision_if_the_way_in_is_free": {"rev-vdW-DF2": [0.0, 0.0, 0.0], "r²SCAN+rVV10": [0.0, 0.0, 0.0], "optB88-vdW": [0.0, 0.0, 0.0], "RPBE": [0.0, -0.1, -0.2], "range": [0.0, 0.1, 0.2], "range_without_RPBE": [0.0, 0.0, 0.0]}}}, "in_rev-vdW-DF2": {"apart": {"SiH2Cl2*": "Si to 1 Co; H to 1 Co; Cl to 1 Co", "SiHCl2*": "Si to 2 Co and 2 Si; H to 1 Co", "H*": "H to 1 Co"}, "along_the_path": {"before": {"eV_against_the_top_on_the_structures_mesh": -0.26, "parting_Si2–H3_Å": 1.88, "bonded": "Si to 1 Co; H to 1 Co; Cl to 1 Co"}, "top": {"eV_against_the_top_on_the_structures_mesh": 0.0, "parting_Si2–H3_Å": 2.58, "bonded": "Si to 1 Co; H to 1 Co; Cl to 1 Co"}, "after": {"eV_against_the_top_on_the_structures_mesh": -0.03, "parting_Si2–H3_Å": 2.79, "bonded": "Si to 1 Co; H to 2 Co; Cl to 1 Co"}}, "at_the_top": {"bonds_to_the_slab_Å": {"Si2–Co(s)": [2.21], "H3–Co(s)": [1.56], "Cl5–Co(s)": [2.44]}, "own_bonds_Å": {"Cl1–Si2": 2.14, "Si2–H4": 1.5, "Si2–Cl5": 2.28}, "bader_charge_e": -0.46, "bader_charges_e": {"Cl1": -0.75, "Si2": 1.81, "H3": -0.21, "H4": -0.63, "Cl5": -0.67}, "work_function_eV": {"the_layer_alone": 4.33, "with_it": 4.61}, "wavenumbers_cm-1": "458i 44 64 99 128 171 179 281 318 440 445 696 748 1645 2087", "to_the_nearest_spectators_Å": ["H3–H(l) 2.63", "Cl5–H(l) 2.71", "Cl5–H(l) 3.53"], "structure_Å": "Cl1 0.00 0.00 3.10; Si2 -1.39 1.18 1.98; H3 0.62 2.12 0.67; H4 -1.90 2.08 3.06; Cl5 -3.17 -0.23 2.08; Co(s) -0.75 1.85 -0.03; Co(s) -3.83 -1.10 -0.11; H(l) 2.56 2.39 2.43; H(l) -3.19 -2.90 2.59; H(l) -6.37 -1.58 2.71"}}, "notes": ["Some of the clean face's values are from a cell of another width."], "run_times": ["a search for a fragment's layers with the learned potential PET-MAD (228 atoms): 5,561 s on 16 vCPUs (AMD EPYC).", "anneals by molecular dynamics, and relaxations with a learned potential, and not DFT (158 atoms): 165 s on one shared H100.", "relaxations with a learned potential, and not DFT (158 atoms): 2 s on one shared H100.", "rev-vdW-DF2 relaxation of a slab in our DFT code, 4 runs (158 atoms): 248 to 273 s each on 16 vCPUs (AMD EPYC).", "rev-vdW-DF2 single point on a slab in our DFT code, with a search for lower electronic states, 3 runs (158 to 163 atoms): 77 to 3,069 s each on 16 vCPUs (AMD EPYC).", "a search for a fragment's poses with the learned potential PET-MAD (133 atoms): 1,184 s on 16 vCPUs (AMD EPYC).", "a search for a step's saddles with the learned potential PET-MAD, 2 runs (133 to 163 atoms): 1,628 to 1,835 s each on 16 vCPUs (AMD EPYC, Intel Xeon).", "a search for a fragment's poses among spectators with the learned potential PET-MAD (163 atoms): 2,083 s on 16 vCPUs (Intel Xeon).", "rev-vdW-DF2 search for a saddle and its ends in our DFT code, with the learned potential PET-MAD choosing the steps (163 atoms): 1,262 s on 16 vCPUs (AMD EPYC).", "r²SCAN+rVV10 single point on a slab in our DFT code, with a search for lower electronic states, 2 runs (158 to 163 atoms): 296 to 386 s each on 16 vCPUs (AMD EPYC).", "optB88-vdW single point on a slab in our DFT code, with a search for lower electronic states, 2 runs (158 to 163 atoms): 55 to 69 s each on 16 vCPUs (AMD EPYC).", "RPBE single point on a slab in our DFT code, with a search for lower electronic states, 2 runs (158 to 163 atoms): 43 to 49 s each on 16 vCPUs (AMD EPYC).", "rev-vdW-DF2 force constants of an adsorbate by finite differences in our DFT code (163 atoms): 1,888 s on 16 vCPUs (Intel Xeon)."]}